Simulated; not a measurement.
{"formula": "LaCuHf2N4", "space_group": "Cmcm", "property": "point defect", "of": {"defect": "V on Hf's site"}, "method": {"name": "DD-RSH-CAM supercell at one k-point, with the atoms held where r²SCAN left them after a search in PBEsol, and corrected for its size", "program": "Our DFT code for the hybrid's energies, with VASP 6.6.1 for the search and the defect's orbitals, our DFT code for the band gap and the permittivities, and pydefect 0.10.1 for the correction", "known_error": "Only four levels of V to Ni in semiconductors were checked, which were 0.5 eV from measured ones on average and up to 1.2. Those checks against measurement, and any on this hybrid's levels in the notes, took its energies from VASP, and weren't repeated with our DFT code's, which are used here."}, "notes": ["Charges from +1 to −1 were calculated, in a supercell of 80 atoms whose images lie 9.9 Å apart. There, at one mean-value k-point, away from Γ, VASP relaxed 16 defect structures with PBEsol, and then, with r²SCAN, the best at each charge that the defect held. A relaxation stops, often at its first step in the second functional, once it is predicted to gain under 4 meV more in the first or 8 meV in the second, and that gain is counted. One that runs out of steps may have up to 50 meV left. The size correction (after Kumagai and Oba) uses a static permittivity of 37 to 90 by axis, from our DFT code's perturbation theory with r²SCAN. That functional gives this crystal a direct gap of only 0.50 eV, so the permittivity is a rough one, from a coarse k-mesh that avoids the points of high symmetry.", "Where V has a partly filled d or f shell, its levels are less sure, since its structures and spins come from semilocal functionals, and a hybrid too can misplace such a shell.", "Only the nearest neighbours are listed, so longer bonds may be left out."], "caution": "Some of these results are doubtful; see the notes after them.", "values": {"host_band_gap_eV": 1.02, "stable_charges": [1, 0], "transition_levels": [{"charges": "+1/0", "above_valence_band_eV": 0.05, "below_conduction_band_eV": 0.97}]}, "structure": {"cell": {"a": 3.302, "b": 10.955, "c": 11.208}, "sites": [["La", "4c", 0, 0.1028, 0.25], ["Cu", "4c", 0, 0.8375, 0.25], ["Hf", "8f", 0, 0.3657, 0.0556], ["N", "4a", 0, 0, 0], ["N", "4c", 0, 0.4417, 0.25], ["N", "8f", 0, 0.2634, 0.6051]], "relaxed_in": "r²SCAN", "starting_structure": "a calculated one from the Alexandria database"}, "ground_state": {"method": "r²SCAN", "program": "our DFT code", "energy_above_hull_meV_per_atom": 38, "magnetic_order": "none"}, "notes_on_the_results": {"notes": ["Those differ slightly, which adds to the error of any difference between the runs, and can by itself fail a check.", "VASP then ran DD-RSH-CAM on four of the defect's structures and on the perfect cell, with the atoms held. Those are the states that were stable in r²SCAN or might become so, with any other spin that lay lowest in PBEsol but that neither of the two could hold, and the hybrid hasn't tested any other charge. The valence-band top is the perfect cell's highest level, moved by r²SCAN's step from its k-point to the true top, and the gap of 1.0 eV is DD-RSH-CAM's by our DFT code. These values leave out spin–orbit coupling, which hardly changes the ground state's gap. DD-RSH-CAM's share of exact exchange falls from 100% at short range to 9% at long range, which is the inverse of the crystal's electronic permittivity, and is half way between at 0.3 Å. Where a band edge is made of d levels whose shell isn't full, DD-RSH-CAM's gap can be far too wide: by 1 to 3 eV in the monoxides from MnO to NiO (Liu et al., 2020, J. Phys.: Condens. Matter 32, 015502). In our tests it is 0.7 eV too wide in TiO₂, whose shell is empty, and in LiCoO₂, whose cobalt has no moment, it is 6.5 eV where HSE06 gives 4.2. In our tests DD-RSH-CAM gives Cu₂O its measured gap, but makes those of CuCl, CuBr and CuI 0.5 to 0.8 eV too wide. Our DFT code then ran each of VASP's DD-RSH-CAM supercells again, with its own PAW files, starting from VASP's spins, and sought no other spin. The hybrid's energies and forces, the potentials for its size corrections and the perfect cell's levels are all our DFT code's. VASP's runs give only the shapes and heights of the defect's orbitals, which decide whether a state counts, and the atoms' shares of the spin.", "As the Fermi level rises through the gap, the defect's charge goes from +1 to 0. (+1/0) lies 0.05 eV above the valence-band top and 0.97 eV below the conduction-band bottom. No negative state was found to be stable in the gap (though the crossing (0/−1) lies only 0.48 eV inside the conduction band).", "Counting from the valence-band top, the study from r²SCAN's energies, in HSE06's gap of 1.0 eV, has (+1/0) at 0.59 eV. That puts (+1/0) 0.42 eV below HSE06's conduction-band bottom. That study's figures are by VASP.", "At a charge of +1, it has 3 N at 1.80 to 1.87 Å, where Hf had 6 N at 2.12 to 2.33 Å (of which 3 N are now 2.62 to 2.76 Å away), and lies 0.4 Å off the site. At a charge of 0, with one unpaired electron and 83% of the atoms' spin on one V, it has 4 N at 1.78 to 2.49 Å, where Hf had 6 N at 2.12 to 2.33 Å (of which 2 N are now 2.51 to 2.80 Å away), and lies 0.3 Å off the site.", "At a charge of +1, DD-RSH-CAM leaves a force of 1.5 eV/Å, net of any in the perfect cell, on an atom, so that state might gain up to some tenths of an eV by relaxing.", "The level (+1/0) lies so near the valence-band top that the charge +1 may not be stable.", "The remaining notes are on the crystal's structure and ground state.", "In r²SCAN, a gap as narrow as this crystal's is often half the real one, or less."]}, "run_times": {"this_property": ["Our DFT code, r²SCAN DFPT permittivity and Born charges with their ground state (16 atoms, 192 k-points, further k-points of its own for the field's response): 90 s on 16 vCPUs (AMD EPYC).", "Our DFT code, RPA@r²SCAN dielectric matrix at one q-point with its ground state (16 atoms, 5 k-points, 846 empty bands, 150 eV screening cutoff): 39 s on 16 vCPUs (Intel Xeon).", "Our DFT code, DD-RSH-CAM single point (16 atoms, 96 k-points): 5.4 min on 16 vCPUs (Intel Xeon).", "Our DFT code, DD-RSH-CAM's screened stand-in single point with band energies (16 atoms, 96 k-points, bands at 2 k-points): 3.8 min on 16 vCPUs (Intel Xeon).", "Our DFT code, r²SCAN single point (16 atoms, 48 k-points): 12 s on 4 vCPUs (AMD EPYC).", "Our DFT code, HSE06 single point with band energies (16 atoms, 96 k-points, bands at 2 k-points): 3.9 min on 16 vCPUs (AMD EPYC).", "Our DFT code, r²SCAN single point with band energies (16 atoms, 96 k-points, bands at 4 k-points): 17 s on 4 vCPUs (AMD EPYC).", "Our DFT code, r²SCAN DFPT permittivity and Born charges with their ground state (16 atoms, 40 k-points): 3.6 min on 16 vCPUs (AMD EPYC).", "Our DFT code, r²SCAN DFPT Γ-point phonons with their ground state (16 atoms, 40 k-points): 23 min on 16 vCPUs (AMD EPYC).", "pydefect, finite-size charge corrections, 24 runs: 2 to 5 s each on 4 vCPUs, summing to 63 s.", "Our DFT code, DD-RSH-CAM single point of a supercell, 5 runs (80 atoms, 1 k-point): from 12 min to 38 min (spin-polarised) on 4 vCPUs (Intel Xeon), summing to 2.0 h.", "Its runs, timed or not, include those on the perfect crystal, and the semilocal search for the defect's structures."]}}